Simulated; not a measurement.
{"material": "amorphous Si₈₁Sr₁₉ oxynitride with 56% N", "family": "silicate glasses and oxynitrides", "design": {"base": "Si", "second": "Sr", "second_percent": 19, "third": null, "third_percent": 0, "fourth": null, "fourth_percent": 0, "nitrogen": 56}, "nominal_atomic_percent": {"N": 32.8, "O": 25.77, "Si": 33.55, "Sr": 7.87}, "method": "One cell of this glass, which learned potentials quenched from the melt and DFT then relaxed. One cell's values scatter about the glass's. Springs kept the hot anions from pairing. So fast a quench leaves more disorder than a real glass has, and the composition may really crystallise or unmix. VASP then calculated the cells in r²SCAN+rVV10 at one k-point, without spin. A cell counts as relaxed if no force is over 0.15 eV/Å. A learned potential proposes how the ions follow a strain or a field, and directions in which it slides are pinned. That can leave one cell's modulus a fifth too high. The moduli are Voigt's averages, an upper bound. Neighbours are counted within 1.32 times the cation's usual distance to its three nearest anions, and their means are over the cations. The mean bond length averages each kind of bond's median. The formation energy is from the elements' crystals and molecules, whose runs had their own cutoff and k-meshes, with no correction. The electrons' responses are plain r²SCAN's. The spectrum is of independent electrons on a finer mesh, with the empty bands raised by HSE06's shift. Tauc's line is fitted where α is 30,000 to 200,000 per cm, and no gap is given where it ends well below the cells' lowest transitions. The index is at 633 nm, from ε∞ in a finite field, with that spectrum's dispersion.", "check_against_measurements": {"summary": "Against measurements on dense films and bulk glasses of oxides and oxynitrides, this method's mean error, and its root-mean-square error in a change, were: density 1% low and 5% (45 cases); Young's modulus 18% low and 21% (29 cases); index 1% high and 3% (34 cases); dielectric constant κ 3% low and 37% (76 cases); Tauc gap 13% low and 23% (31 cases, and 1 with no value). Over amorphous materials of all sorts, they were 1% high and 2% for 50 bond lengths, and 1% high and 13% for 53 coordination numbers. No formation energy or thermal conductivity was compared.", "properties": {"density": {"bar": "met", "least_change_taken_as_resolved": "12%"}, "Young's modulus": {"bar": "missed, with an error in a change of 21% (23% among films), against a bar of 11% and 64% for predicting no change", "least_change_taken_as_resolved": "26%"}, "refractive index": {"bar": "missed, with an error in a change of 4.1% among films, against a bar of 3.5% and 19% for predicting no change", "least_change_taken_as_resolved": "7%"}, "dielectric constant κ": {"bar": "missed, with an error in a change of 37% (45% among films), against a bar of 15% and 90% for predicting no change", "least_change_taken_as_resolved": "45%"}, "Tauc gap": {"bar": "missed, with an error in a change of 23%, against a bar of 9% and 39% for predicting no change", "least_change_taken_as_resolved": "26%"}, "mean bond length": {"bar": "missed, with an error in a change of 2.7% among films, against a bar of 2% and 22% for predicting no change", "least_change_taken_as_resolved": "4%"}, "mean coordination number": {"bar": "missed, with an error in a change of 13% (15% among films), against a bar of 10% and 69% for predicting no change", "least_change_taken_as_resolved": "17%"}}}, "atoms_in_the_cell": {"N": 32, "O": 26, "Si": 33, "Sr": 8}, "density_g_per_cm3": 3.122, "youngs_modulus_gpa": 117.473, "mean_coordination": 4.512, "mean_bond_length_angstrom": 1.982, "formation_energy_ev_per_atom": -1.96, "bulk_modulus_gpa": 65.693, "shear_modulus_gpa": 48.867, "failures": [], "structure_from_the_learned_potential": {"cubic_cell_side_angstrom": 11.011, "positions_angstrom": {"N": [[10.284, 2.389, 10.711], [4.879, 7.343, 4.015], [8.166, 1.07, 0.8], [10.328, 6.873, 8.67], [5.769, 7.769, 9.399], [10.868, 0.124, 7.408], [10.278, 0.611, 2.054], [5.023, 4.672, 3.206], [2.822, 6.407, 4.633], [0.932, 9.116, 9.21], [8.095, 6.465, 10.196], [1.853, 3.513, 10.722], [5.638, 9.948, 4.487], [10.422, 7.693, 0.324], [2.47, 4.846, 6.924], [7.939, 3.98, 0.568], [3.26, 6.441, 1.778], [4.009, 1.961, 10.065], [6.125, 0.983, 8.227], [2.679, 8.955, 3.056], [6.037, 6.243, 0.995], [9.626, 4.963, 6.599], [10.195, 10.599, 10.29], [0.726, 7.072, 6.632], [2.184, 6.732, 9.136], [4.28, 2.35, 7.094], [8.698, 3.73, 8.862], [0.727, 2.817, 3.216], [8.087, 10.779, 3.58], [6.545, 1.483, 5.316], [7.485, 8.848, 0.32], [1.4, 0.967, 9.66]], "O": [[3.856, 4.563, 9.136], [0.986, 2.375, 6.001], [5.332, 8.839, 1.845], [8.191, 2.5, 2.846], [9.541, 2.275, 6.59], [3.213, 10.676, 0.589], [6.283, 4.512, 9.701], [0.974, 9.582, 1.038], [0.751, 4.855, 4.851], [2.939, 3.283, 4.849], [8.969, 7.652, 6.339], [0.245, 3.268, 8.429], [6.917, 5.847, 7.637], [4.275, 6.674, 7.485], [10.255, 5.048, 10.791], [8.089, 8.876, 8.544], [3.733, 10.86, 8.93], [5.894, 2.09, 1.5], [4.86, 4.717, 5.767], [6.799, 3.399, 7.127], [7.836, 10.135, 6.21], [7.273, 7.952, 2.92], [10.838, 0.609, 4.634], [6.301, 8.091, 6.737], [4.281, 4.194, 0.672], [1.888, 0.459, 2.752]], "Si": [[9.903, 3.642, 7.577], [8.643, 0.903, 2.578], [0.789, 2.606, 9.848], [7.183, 4.404, 8.352], [3.114, 5.698, 8.261], [7.019, 5.336, 10.926], [0.409, 10.753, 8.907], [3.219, 7.39, 3.19], [4.521, 1.335, 8.533], [5.799, 7.021, 7.919], [9.274, 3.753, 10.489], [6.017, 1.961, 6.828], [3.621, 3.729, 6.305], [10.042, 6.535, 7.0], [4.503, 5.678, 4.451], [7.367, 8.046, 9.853], [5.812, 8.644, 3.486], [0.06, 9.108, 10.752], [7.834, 8.664, 6.909], [4.625, 5.394, 1.728], [6.997, 10.892, 4.873], [6.617, 7.86, 1.358], [10.854, 1.23, 6.179], [0.908, 7.5, 8.413], [0.458, 1.18, 3.173], [1.653, 5.88, 5.774], [2.225, 10.089, 1.95], [9.848, 0.883, 0.375], [1.273, 3.314, 4.692], [3.482, 3.59, 10.407], [2.946, 0.596, 10.209], [7.398, 2.563, 1.34], [9.804, 6.568, 10.256]], "Sr": [[3.576, 7.971, 10.721], [5.955, 10.94, 0.263], [9.512, 8.901, 2.51], [3.876, 8.781, 5.88], [8.488, 0.474, 8.323], [1.086, 4.874, 1.58], [4.6, 2.125, 3.464], [7.933, 3.795, 4.962]]}}, "structure_relaxed_by_dft": {"cubic_cell_side_angstrom": 10.985, "positions_angstrom": {"N": [[10.27, 2.378, 10.667], [4.878, 7.317, 4.041], [8.153, 1.082, 0.792], [10.302, 6.869, 8.657], [5.742, 7.756, 9.359], [10.873, 0.109, 7.373], [10.26, 0.604, 2.042], [5.03, 4.652, 3.217], [2.823, 6.394, 4.642], [0.96, 9.087, 9.201], [8.072, 6.458, 10.165], [1.866, 3.506, 10.674], [5.622, 9.927, 4.493], [10.407, 7.669, 0.343], [2.442, 4.816, 6.907], [7.933, 3.98, 0.566], [3.265, 6.426, 1.789], [4.022, 1.937, 10.046], [6.108, 0.941, 8.182], [2.68, 8.941, 3.085], [6.035, 6.227, 1.01], [9.587, 4.957, 6.568], [10.189, 10.571, 10.263], [0.716, 7.05, 6.622], [2.177, 6.687, 9.132], [4.242, 2.3, 7.065], [8.671, 3.714, 8.83], [0.723, 2.822, 3.168], [8.063, 10.746, 3.558], [6.515, 1.5, 5.27], [7.463, 8.832, 0.32], [1.405, 0.97, 9.62]], "O": [[3.865, 4.524, 9.088], [0.968, 2.386, 5.962], [5.325, 8.807, 1.87], [8.169, 2.506, 2.85], [9.507, 2.249, 6.57], [3.212, 10.632, 0.595], [6.265, 4.497, 9.687], [0.97, 9.566, 1.059], [0.735, 4.863, 4.812], [2.923, 3.283, 4.819], [8.946, 7.65, 6.327], [0.24, 3.256, 8.387], [6.878, 5.822, 7.604], [4.243, 6.657, 7.447], [10.239, 5.036, 10.753], [8.059, 8.879, 8.522], [3.721, 10.809, 8.915], [5.877, 2.087, 1.5], [4.849, 4.675, 5.769], [6.764, 3.369, 7.12], [7.822, 10.142, 6.192], [7.282, 7.915, 2.939], [10.829, 0.598, 4.608], [6.284, 8.078, 6.701], [4.277, 4.184, 0.675], [1.907, 0.475, 2.74]], "Si": [[9.866, 3.629, 7.536], [8.625, 0.906, 2.567], [0.794, 2.604, 9.803], [7.157, 4.384, 8.332], [3.101, 5.665, 8.235], [7.005, 5.33, 10.903], [0.423, 10.714, 8.881], [3.224, 7.373, 3.204], [4.511, 1.299, 8.506], [5.768, 7.009, 7.879], [9.259, 3.738, 10.455], [5.989, 1.936, 6.792], [3.592, 3.697, 6.294], [10.009, 6.523, 6.99], [4.493, 5.655, 4.462], [7.336, 8.038, 9.825], [5.813, 8.611, 3.512], [0.069, 9.083, 10.737], [7.808, 8.669, 6.888], [4.628, 5.377, 1.74], [6.978, 10.882, 4.849], [6.619, 7.841, 1.373], [10.824, 1.225, 6.152], [0.914, 7.476, 8.402], [0.461, 1.182, 3.15], [1.644, 5.866, 5.757], [2.23, 10.061, 1.961], [9.83, 0.881, 0.366], [1.257, 3.321, 4.648], [3.499, 3.571, 10.376], [2.936, 0.589, 10.194], [7.381, 2.568, 1.334], [9.775, 6.559, 10.238]], "Sr": [[3.578, 7.952, 10.702], [5.932, 10.915, 0.286], [9.521, 8.896, 2.573], [3.844, 8.824, 5.901], [8.486, 0.508, 8.309], [1.108, 4.885, 1.53], [4.548, 2.087, 3.425], [7.777, 3.868, 4.918]]}}, "run_times": ["melt and quench on the learned potential PET-MAD-S 1.6 (with VASP's single points, to correct its pressure), 6 runs (97 to 104 atoms): 4,018 to 5,613 s each on 4 vCPUs (AMD EPYC).", "r²SCAN+rVV10 relaxation in VASP, 6 runs (97 to 104 atoms): 230 to 1,843 s each on 16 vCPUs (AMD EPYC, Intel Xeon).", "r²SCAN response to a field in VASP, 4 runs (99 to 104 atoms): 678 to 1,595 s each on 16 vCPUs (AMD EPYC, Intel Xeon).", "r²SCAN+rVV10 force constants in VASP, 4 runs (99 to 104 atoms): 420 to 611 s each on 16 vCPUs (AMD EPYC, Intel Xeon).", "r²SCAN+rVV10 elastic constants in VASP, 6 runs (97 to 104 atoms): 612 to 1,051 s each on 16 vCPUs (AMD EPYC, Intel Xeon).", "HSE06 levels in VASP, 4 runs (99 to 104 atoms): 110 to 238 s each on 16 vCPUs (AMD EPYC, Intel Xeon).", "r²SCAN optical spectrum in VASP, 4 runs (99 to 104 atoms): 435 to 900 s each on 16 vCPUs (AMD EPYC)."]}